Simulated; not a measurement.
{"material": "amorphous SiO₂/largely crystalline HfO₂ with an oxide layer of 50% Al and 50% Ge", "family": "dipole layers between amorphous silica and largely crystalline hafnia", "design": {"dopant": "Ge", "codopant": "Al", "share": 50}, "added_cations_1e14_per_cm2": {"Al": 3.63, "Ge": 3.63}, "method": "Learned potentials made this structure. NEP89 quenched the two films, and PET-MAD relaxed them, and then, with every mass set to 25 u, melted the middle of the stack at 5000 K, held it at 3200 K for 4.5 ps, cooled it to 1400 K in 9 ps and then to 100 K, and relaxed it. r²SCAN at 500 eV (PAW, Γ point, dipole correction) then relaxed it for up to 12 steps, towards 0.12 eV/Å. Atoms tagged 0 stayed where the potentials put them, and those tagged 2 moved as one body. The undoped stacks' and crystalline oxides' values were calculated beforehand in the DFT code, with the same PAW files. A threshold shift is the vacuum step of a blank, which is the same stack with a layer of HfO₂, less this stack's.", "check_against_measurements": "This method missed its check: for six elements, differences between mean shifts were 0.32 V off, where 0.25 was allowed and predicting no change gives 0.44. That supports a large change's direction, and not its size. The other quantities are unchecked. Measured with Al alone, in other stacks: +40 mV for each 10¹⁴/cm² (Suarez-Segovia et al., IEEE Electron Device Letters), and +0.12 V for 0.56 nm of its oxide (Zheng et al., IEEE Transactions on Electron Devices, 2022). No measured shift was compared for Ge.", "limits": "There is no silicon channel, gate metal or fixed charge, and the layer was put at the interface by hand. The potentials have no explicit long-range electrostatics. PET-MAD's energies favour large dipoles more than r²SCAN's do, so it probably exaggerates differences between layers. The slab's free faces can set its gap. The melt's height is fixed by an assumed volume for each oxide, which the added thickness mostly repeats.", "note": "This is one small glass. Its step scatters from glass to glass by 0.6 to 1.2 V, depending on the layer, so only the mean of many is a prediction. A state's shares are as the DFT code divides it among the atoms, and another division would give other shares.", "zero_of_the_shifts": "The blank only adds HfO₂ to HfO₂, which should shift nothing, yet its vacuum step lies 0.26 ± 0.05 V from that of the stack with no layer, for an unknown cause. So the zero of these shifts is unsure by about that much, and those from the blank were mostly more negative than the measured ones.", "threshold_shift_of_all_cells_V": {"mean": 0.237, "standard_error": 0.084, "cells": 124, "mean_from_the_stack_with_no_layer": 0.502}, "r2SCAN": {"vacuum_step_hafnia_less_silica_eV": -3.266, "slab_gap_eV": 3.347, "highest_filled_state_shares": {"O": 0.95, "Si": 0.03, "Hf": 0.0, "Ge": 0.0, "Al": 0.01}, "lowest_empty_state_shares": {"O": 0.42, "Si": 0.0, "Hf": 0.53, "Ge": 0.05, "Al": 0.0}, "threshold_shift_V": 2.498, "largest_force_left_eV_per_angstrom": 0.05, "dopants": {"Al": {"effective_coordination_number": 3.88, "oxygen_bond_angstrom": 1.774, "share_of_its_oxygens_on_Si": 0.54, "share_of_its_oxygens_on_Hf": 0.46}, "Ge": {"effective_coordination_number": 4.15, "oxygen_bond_angstrom": 1.781, "share_of_its_oxygens_on_Si": 0.07, "share_of_its_oxygens_on_Hf": 0.87}}, "Si_O_Si_bridges": 41, "oxygens_on_one_Si": 14, "O_O_bonds": 0}, "structure_from_the_learned_potentials": {"cell_angstrom": [10.5, 10.5, 29.0], "elements": "O Si Si O O Si Si O O Si O O O O O O Si Si O O O O O Si O O O O O Si O O Si Si Si O O O O O Si O Si O O Si O Si O O O O O O Si Si Si O Si O Si O O O O O Si Si Si O O O O O Hf O O O O O Hf O Hf O Hf O O O O Hf O O O O O Hf O Hf Hf O Hf O O Hf Hf O O O O Hf O O Hf O O Hf Hf O Hf Hf O Hf Hf O O O Hf O O O O Hf O Hf O O Hf Hf O O O O O O O Ge Ge O Ge O O Al O O O O O Al O Al O Ge O O O Al", "tags": "1000100101101101111100110000111110100111001011001001100111001011001001112222122121212212112222211222212112121122122112121111112121122112221111111111111111111111111111", "positions_angstrom": [[9.361, 3.195, 13.329], [0.858, 0.258, 6.617], [0.683, 7.931, 6.269], [0.767, 7.976, 7.899], [8.286, 4.208, 15.53], [5.648, 7.048, 6.523], [1.409, 3.101, 6.682], [4.013, 7.028, 14.692], [6.904, 7.275, 5.471], [2.754, 1.648, 12.262], [0.076, 9.354, 12.149], [8.52, 2.298, 8.144], [6.812, 3.185, 12.727], [6.678, 1.411, 9.924], [2.857, 6.079, 7.989], [2.459, 2.259, 10.789], [3.776, 8.107, 13.532], [8.281, 3.587, 12.192], [8.876, 7.644, 11.198], [1.851, 8.829, 10.252], [10.346, 3.455, 6.424], [1.143, 9.414, 5.735], [0.959, 10.469, 15.29], [9.364, 9.168, 11.087], [4.306, 6.373, 5.867], [8.108, 4.556, 6.923], [7.948, 8.412, 7.556], [8.141, 2.042, 5.671], [8.198, 10.232, 11.359], [7.677, 2.603, 9.508], [3.934, 9.633, 14.033], [1.828, 4.845, 10.116], [5.07, 6.408, 11.508], [8.178, 8.204, 5.935], [6.732, 10.481, 10.695], [1.36, 10.481, 8.14], [1.685, 6.778, 5.741], [1.988, 2.427, 13.424], [6.449, 9.358, 9.553], [2.302, 8.051, 12.797], [8.206, 0.493, 6.225], [6.148, 6.028, 7.672], [4.701, 1.526, 19.11], [6.993, 0.261, 7.32], [9.706, 0.371, 17.767], [1.663, 9.191, 11.845], [1.627, 2.932, 8.269], [8.802, 3.104, 6.748], [9.93, 9.471, 9.6], [5.395, 8.51, 7.253], [6.852, 3.969, 9.174], [8.476, 5.166, 11.851], [4.006, 6.545, 10.287], [9.749, 0.4, 6.739], [2.838, 5.842, 6.395], [2.378, 3.356, 9.636], [8.103, 6.308, 10.778], [6.516, 6.519, 10.837], [6.639, 9.308, 7.988], [1.596, 1.596, 6.049], [9.313, 3.095, 14.942], [2.412, 4.269, 6.109], [4.888, 7.718, 12.419], [8.646, 2.829, 10.789], [9.667, 7.594, 5.745], [8.064, 9.692, 5.23], [3.199, 5.489, 9.432], [0.899, 9.18, 8.99], [7.376, 5.182, 8.24], [8.42, 5.976, 9.206], [0.344, 2.98, 15.498], [3.864, 3.975, 9.249], [4.599, 6.646, 21.959], [4.268, 8.395, 23.77], [3.12, 10.146, 23.344], [7.077, 4.896, 23.723], [8.409, 4.908, 20.015], [9.522, 8.398, 23.767], [7.12, 10.149, 21.764], [0.987, 7.874, 16.435], [0.456, 1.396, 22.237], [0.803, 8.714, 19.99], [5.713, 4.895, 22.245], [7.077, 7.134, 15.413], [3.123, 3.145, 23.341], [1.825, 4.901, 23.72], [4.25, 3.697, 14.49], [7.126, 6.64, 21.762], [3.24, 5.021, 19.906], [7.392, 9.934, 19.603], [4.596, 3.146, 21.951], [4.594, 10.148, 21.959], [9.847, 6.649, 21.954], [1.824, 1.396, 23.71], [9.521, 4.901, 23.77], [2.32, 10.226, 19.732], [3.653, 8.979, 16.576], [8.376, 6.646, 23.347], [5.711, 1.398, 22.248], [9.519, 1.392, 23.765], [8.374, 3.147, 23.352], [3.091, 1.319, 16.117], [1.871, 3.15, 21.757], [2.045, 3.35, 19.55], [2.322, 2.984, 15.281], [7.126, 3.146, 21.766], [3.313, 1.757, 19.938], [9.847, 3.15, 21.962], [1.572, 10.01, 17.884], [7.222, 3.19, 19.681], [9.84, 10.146, 21.949], [7.08, 8.396, 23.716], [9.777, 4.833, 18.367], [1.871, 10.143, 21.757], [1.875, 6.645, 21.757], [4.511, 4.849, 18.236], [7.222, 6.554, 19.526], [4.265, 1.4, 23.769], [4.665, 8.526, 18.201], [3.123, 6.645, 23.345], [2.374, 0.107, 12.113], [7.128, 9.019, 15.788], [1.962, 6.668, 19.677], [2.884, 6.398, 17.786], [8.564, 3.028, 18.223], [8.571, 8.401, 19.173], [0.462, 4.9, 22.243], [5.48, 5.087, 16.352], [1.827, 8.398, 23.714], [5.417, 2.827, 18.407], [0.17, 6.754, 18.692], [8.374, 10.145, 23.346], [7.077, 1.4, 23.725], [10.41, 8.613, 18.024], [6.058, 8.483, 20.117], [4.267, 4.892, 23.764], [0.46, 8.399, 22.239], [5.709, 8.397, 22.245], [4.228, 0.061, 18.611], [2.488, 5.137, 15.434], [5.921, 4.835, 19.952], [8.458, 1.245, 19.925], [5.973, 1.248, 20.116], [3.273, 8.363, 19.675], [5.537, 6.734, 18.349], [2.459, 10.217, 16.263], [1.604, 6.245, 16.482], [6.503, 9.522, 17.71], [9.877, 0.336, 15.922], [2.977, 3.613, 17.754], [4.368, 1.779, 12.718], [5.128, 3.443, 12.967], [0.443, 3.03, 18.328], [0.208, 5.258, 16.69], [6.464, 10.28, 14.527], [4.8, 5.042, 12.323], [0.696, 4.864, 20.087], [5.193, 0.155, 13.371], [9.097, 9.237, 16.11], [4.246, 5.368, 15.049], [8.009, 5.865, 17.737], [9.834, 1.742, 18.878], [8.794, 1.527, 15.321], [0.727, 1.284, 20.053], [5.638, 10.284, 11.783], [7.265, 5.53, 16.121]]}, "structure_after_r2SCAN": {"cell_angstrom": [10.5, 10.5, 29.0], "elements": "O Si Si O O Si Si O O Si O O O O O O Si Si O O O O O Si O O O O O Si O O Si Si Si O O O O O Si O Si O O Si O Si O O O O O O Si Si Si O Si O Si O O O O O Si Si Si O O O O O Hf O O O O O Hf O Hf O Hf O O O O Hf O O O O O Hf O Hf Hf O Hf O O Hf Hf O O O O Hf O O Hf O O Hf Hf O Hf Hf O Hf Hf O O O Hf O O O O Hf O Hf O O Hf Hf O O O O O O O Ge Ge O Ge O O Al O O O O O Al O Al O Ge O O O Al", "tags": "1000100101101101111100110000111110100111001011001001100111001011001001112222122121212212112222211222212112121122122112121111112121122112221111111111111111111111111111", "positions_angstrom": [[9.201, 3.389, 13.384], [0.858, 0.258, 6.617], [0.683, 7.931, 6.269], [0.767, 7.976, 7.899], [8.158, 4.603, 15.544], [5.648, 7.048, 6.523], [1.409, 3.101, 6.682], [3.947, 7.29, 14.75], [6.904, 7.275, 5.471], [2.605, 1.79, 12.312], [-0.001, 9.361, 12.154], [8.52, 2.298, 8.144], [6.668, 3.268, 12.727], [6.662, 1.433, 9.866], [2.857, 6.079, 7.989], [2.287, 2.368, 10.843], [3.751, 8.322, 13.541], [8.141, 3.673, 12.193], [8.73, 7.707, 11.225], [1.844, 8.922, 10.288], [10.346, 3.455, 6.424], [1.143, 9.414, 5.735], [0.804, 10.84, 15.359], [9.302, 9.198, 11.07], [4.306, 6.373, 5.867], [8.108, 4.556, 6.923], [7.948, 8.412, 7.556], [8.141, 2.042, 5.671], [8.153, 10.285, 11.347], [7.677, 2.614, 9.503], [3.94, 9.846, 14.016], [1.685, 4.91, 10.061], [4.966, 6.55, 11.545], [8.178, 8.204, 5.935], [6.694, 10.529, 10.666], [1.36, 10.481, 8.14], [1.685, 6.778, 5.741], [1.865, 2.611, 13.476], [6.436, 9.367, 9.559], [2.27, 8.213, 12.846], [8.206, 0.493, 6.225], [6.148, 6.028, 7.672], [4.586, 1.952, 19.167], [6.993, 0.261, 7.32], [9.596, 0.779, 17.845], [1.591, 9.302, 11.863], [1.627, 2.932, 8.269], [8.802, 3.104, 6.748], [9.916, 9.448, 9.6], [5.395, 8.51, 7.253], [6.852, 3.969, 9.174], [8.307, 5.244, 11.846], [3.825, 6.611, 10.397], [9.749, 0.4, 6.739], [2.838, 5.842, 6.395], [2.284, 3.421, 9.65], [7.968, 6.381, 10.761], [6.372, 6.576, 10.787], [6.639, 9.308, 7.988], [1.596, 1.596, 6.049], [9.153, 3.444, 14.992], [2.412, 4.269, 6.109], [4.85, 7.888, 12.43], [8.574, 2.863, 10.843], [9.667, 7.594, 5.745], [8.064, 9.692, 5.23], [3.097, 5.551, 9.47], [0.899, 9.18, 8.99], [7.376, 5.182, 8.24], [8.366, 6.019, 9.223], [0.187, 3.336, 15.543], [3.795, 4.045, 9.393], [4.503, 7.084, 22.012], [4.173, 8.833, 23.823], [3.024, 10.584, 23.397], [6.982, 5.334, 23.777], [8.303, 5.341, 20.072], [9.426, 8.836, 23.82], [7.024, 10.587, 21.818], [0.905, 8.258, 16.499], [0.361, 1.834, 22.291], [0.707, 9.126, 20.054], [5.617, 5.333, 22.299], [6.962, 7.529, 15.493], [3.027, 3.583, 23.395], [1.73, 5.339, 23.773], [4.127, 3.895, 14.567], [7.03, 7.078, 21.816], [3.137, 5.451, 19.968], [7.284, 10.363, 19.63], [4.5, 3.584, 22.004], [4.499, 10.586, 22.013], [9.752, 7.087, 22.007], [1.728, 1.834, 23.763], [9.425, 5.339, 23.824], [2.215, 10.637, 19.788], [3.523, 9.369, 16.621], [8.28, 7.084, 23.4], [5.616, 1.836, 22.302], [9.423, 1.83, 23.819], [8.279, 3.585, 23.405], [2.926, 1.68, 16.21], [1.775, 3.588, 21.811], [1.944, 3.767, 19.613], [2.173, 3.285, 15.28], [7.031, 3.584, 21.819], [3.213, 2.174, 20.023], [9.751, 3.588, 22.015], [1.446, 10.405, 17.955], [7.116, 3.626, 19.733], [9.745, 10.584, 22.002], [6.984, 8.834, 23.769], [9.675, 5.254, 18.405], [1.775, 10.581, 21.81], [1.78, 7.083, 21.811], [4.399, 5.263, 18.277], [7.112, 6.986, 19.563], [4.17, 1.838, 23.823], [4.562, 8.953, 18.233], [3.027, 7.083, 23.398], [2.21, 0.252, 12.203], [7.024, 9.415, 15.811], [1.858, 7.089, 19.716], [2.76, 6.77, 17.824], [8.45, 3.443, 18.279], [8.45, 8.813, 19.225], [0.366, 5.338, 22.296], [5.362, 5.433, 16.386], [1.732, 8.836, 23.767], [5.313, 3.257, 18.49], [0.047, 7.174, 18.763], [8.279, 10.583, 23.399], [6.981, 1.838, 23.778], [10.291, 9.005, 18.047], [5.961, 8.922, 20.171], [4.172, 5.33, 23.818], [0.365, 8.837, 22.292], [5.613, 8.835, 22.299], [4.118, 0.482, 18.669], [2.388, 5.441, 15.47], [5.814, 5.272, 20.012], [8.348, 1.679, 20.0], [5.856, 1.66, 20.173], [3.174, 8.779, 19.708], [5.424, 7.159, 18.393], [2.298, 10.578, 16.334], [1.53, 6.617, 16.48], [6.397, 9.945, 17.74], [9.736, 0.741, 16.005], [2.888, 3.995, 17.852], [4.225, 1.957, 12.749], [5.008, 3.604, 13.036], [0.332, 3.454, 18.398], [0.107, 5.675, 16.742], [6.418, 10.654, 14.509], [4.732, 5.261, 12.51], [0.596, 5.293, 20.144], [5.145, 0.39, 13.317], [8.985, 9.622, 16.204], [4.156, 5.61, 15.021], [7.874, 6.237, 17.786], [9.72, 2.165, 18.939], [8.606, 1.912, 15.471], [0.616, 1.707, 20.116], [5.569, 10.452, 11.747], [7.133, 5.912, 16.162]]}, "run_times": ["melt and quench of 2 cells with the learned potential PET-MAD, 64 runs (166 atoms): 2,075 to 5,449 s each on 4 vCPUs (AMD EPYC, Intel Xeon).", "r²SCAN relaxation, 128 runs (166 atoms): 101 to 726 s each on 16 vCPUs (AMD EPYC, Intel Xeon).", "HSE06 single point, 4 runs (166 atoms): 355 to 490 s each on 16 vCPUs (AMD EPYC)."]}